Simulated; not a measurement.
{"formula": "CuInSiTe4", "space_group": "I-4", "property": "surface energy and band edges", "of": {"face": "(0 0 1)", "terminations": ["Si, with 2 Te at 1.26 Å beneath it as cut", "2 Te, with CuIn at 1.56 Å beneath it as cut"]}, "method": {"name": "r²SCAN+rVV10 on a slab, with HSE06 for the band edges that are marked so", "program": "dft", "known_error": "In our tests on ten faces, ionisation energies were on average 0.4 eV off in HSE06 and 0.8 in r²SCAN, and up to 1.1 and 1.7 too low (MgO), and seven faces' affinities 0.3 and 0.4 eV off on average, and up to 0.9 and 1.2; the surface energy is untested."}, "notes": ["The band edges are the crystal's own, and leave out the face's states in the gap, which either side may hold.", "The cut breaks 5.2 Si–Te (2.53 Å) bonds per nm², for the two new faces together.", "The slab's two sides differ, so its energy and stress are their means, and any pair of numbers is in the order of the terminations.", "The slab is bare and stoichiometric. A learned potential (PET-OMat) chose its cut and starting positions, from which r²SCAN+rVV10 relaxed it, with its middle held. A reconstruction may have been missed.", "The remaining notes are on the crystal's structure and ground state.", "r²SCAN+rVV10 puts Cu's and Ag's filled d levels too high, so such a compound's gap is typically 0.6 to 1.1 eV too narrow, and can close.", "With spin–orbit coupling a gap in r²SCAN+rVV10 is usually too narrow, so it needn't be nearer the real one than the gap without."], "caution": "Some of these results are doubtful; see the notes after them.", "structure": {"cell": {"a": 6.192, "c": 11.266}, "sites": [["Cu", "2a", 0, 0, 0], ["In", "2b", 0, 0, 0.5], ["Si", "2c", 0, 0.5, 0.25], ["Te", "8g", 0.2335, 0.2324, 0.1383]], "relaxed_in": "r²SCAN+rVV10", "starting_structure": "a calculated one, made by putting other elements into a structure from the Materials Project or the Crystallography Open Database and relaxing it with the learned potential PET-OMat", "slab": {"atoms": 28, "thickness_A": 22.5, "surface_cell": {"a": 6.19, "b": 6.19, "gamma": 90.0}}}, "values": {"mean_surface_energy_J_per_m2": 0.56, "ionisation_energy_eV": [5.38, 5.14], "electron_affinity_eV": [4.14, 3.9], "ionisation_energy_hse06_eV": [5.67, 5.44], "electron_affinity_hse06_eV": [3.92, 3.7], "filled_surface_states_above_valence_top_eV": 0.29, "empty_surface_states_below_conduction_bottom_eV": 0.32, "mean_tensile_surface_stress_averaged_over_directions_N_per_m": 0.8, "outer_atoms_move_out_from_slab_middle_A": [{"Si": -1.05}, {"Te": 0.01}]}, "ground_state": {"method": "r²SCAN+rVV10", "program": "dft", "energy_above_hull_meV_per_atom": 18, "magnetic_order": "none"}, "notes_on_the_results": {"notes": ["Relaxing forms new Cu–Si bonds of 2.43 Å.", "It moves Si atoms by up to 1.9 Å, so the values are of a face that has rearranged, and may no longer end as it was cut.", "The final run, on a finer mesh than the relaxation's, leaves forces of up to 0.17 eV/Å, so the moves are rough.", "The values leave out spin–orbit coupling, which takes the crystal's gap from 1.24 to 1.04 eV, and can move both band edges.", "Another cut of this face gives 0.55 J/m², as the mean of its two sides.", "Another cut of this face gives 0.64 J/m², as the mean of its two sides."]}, "run_times": {"this_property": ["The learned potential PET-OMat, first guess at the structure, which DFT may not use (7 atoms): 9 s on 4 vCPUs (Intel Xeon).", "The learned potential PET-OMat, screening and relaxations of candidate slabs, 4 runs (at most 128 atoms): from 42 s (1 face) to 3.5 min (13 faces) on 16 vCPUs (AMD EPYC), summing to 6.3 min.", "r²SCAN+rVV10 single point, 26 runs: from 8 s (14 atoms, 40 k-points) to 3.5 min (56 atoms, 45 k-points, cell with vacuum) on 16 vCPUs, summing to 30 min.", "r²SCAN+rVV10 single point, 10 runs: from 5 s (7 atoms, 64 k-points) to 1.9 min (7 atoms, 864 k-points) on 4 vCPUs, summing to 6.6 min.", "r²SCAN+rVV10 relaxation in a fixed cell, 10 runs (cell with vacuum): from 26 s (21 atoms, 9 k-points, 5 steps) to 3.3 min (56 atoms, 8 k-points, 7 steps) on 16 vCPUs, summing to 15 min.", "r²SCAN+rVV10 single point with band energies, 5 runs (cell with vacuum): from 47 s (28 atoms, 16 k-points, bands at 20 k-points) to 2.9 min (56 atoms, 8 k-points, bands at 17 k-points) on 16 vCPUs (Intel Xeon), summing to 11 min.", "r²SCAN+rVV10 single point with band energies, 2 runs (7 atoms, bands at 1 k-point): 6 s (32 k-points) and 7 s (75 k-points) on 4 vCPUs (Intel Xeon).", "HSE06 single point with band energies (7 atoms, 75 k-points, bands at 6 k-points): 20 s on 16 vCPUs (Intel Xeon).", "HSE06 single point, 5 runs (cell with vacuum): from 27 s (21 atoms, 4 k-points) to 6.1 min (42 atoms, 6 k-points) on 16 vCPUs (Intel Xeon), summing to 13 min.", "Together these used 21 vCPU-hours.", "These runs were for 6 cuts of its faces together."]}}